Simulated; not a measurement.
{"formula": "CaFe2Si2B", "space_group": "P4/mmm", "property": "relaxed structure and formation energy", "method": {"name": "r²SCAN", "program": "dft", "known_error": "On magnetic metals in our tests, it missed measured formation enthalpies by 0.08 eV per atom and volumes by 2% on average. Its competing phases and elements may have used any of our builds. Put on one zero, their energies agreed within 0.13 meV per atom in nine of ten, but about one magnetic run in fifty ended in another state."}, "notes": ["A learned potential took the relaxation's first steps, and DFT finished it. No distortion of lower symmetry was looked for, except any that an order of spins or orbitals brings, so the crystal may be unstable against one.", "The hull is built from a list of measured and predicted phases of these elements, in the same method. Most of those were relaxed by a learned potential and then loosely by DFT, which in a few left the potential's cell as it was.", "In our tests the cohesive energies of 22 transition metals missed by 0.4 eV per atom on average, and a compound carries its elements' errors in proportion.", "The states at the Fermi level are averaged over about 0.1 eV.", "Our list of phases has no other structure of this formula, so none was compared.", "r²SCAN puts the magnetic metals Cr, Fe and Co too low in energy beside many of their compounds, so one that has been made can seem unstable, most of all where that element is among its competing phases. In our tests, the formation energies of CoSb, Co₂P, Zr₂Co, HfCo₂, FeGe, FeSi and Cr₃Si lay about 0.1 to 0.2 eV per atom above measured ones, but those of Pt's alloys with Cr or Fe (CrPt₃, FePt, FePt₃ and Fe₃Pt) lay about as far below.", "r²SCAN can give a metal moments that are too large, or that the real one lacks, and can choose the wrong order."], "values": {"formation_energy_eV_per_atom": -0.3, "energy_above_hull_meV_per_atom": 100, "cohesive_energy_eV_per_atom": 4.79, "band_gap_eV": 0.0, "states_at_fermi_level_per_eV_per_atom": 0.32, "unenhanced_sommerfeld_coefficient_mJ_per_K2_per_mol_of_atoms": 0.75, "density_g_per_cm3": 4.4, "volume_Å3_per_atom": 13.76, "magnetic_order": "antiferromagnetic", "kind_of_order_is_decided_in_this_method": true, "net_moment_μB_per_formula_unit": 0.0, "dimensions_of_bonding": 3, "is_polar": false, "nearest_neighbours_Å": {"Fe–B": 1.99, "Fe–Si": 2.41, "Ca–B": 2.62}, "neighbours": {"Ca": "2 B at 2.62 Å (180° apart), 8 Si at 3.08 Å and 8 Fe at 3.28 Å", "Fe": "2 B at 1.99 Å (180° apart), 4 Si at 2.41 Å, 4 Fe at 2.81 Å and 4 Ca at 3.28 Å", "Si": "4 Fe at 2.41 Å, 2 Si at 2.51 and 2.72 Å and 4 Ca at 3.08 Å", "B": "4 Fe at 1.99 Å and 2 Ca at 2.62 Å [BFe₄Ca₂ octahedron]"}, "shortest_distances_of_other_pairs_Å": {"Ca–Ca": 3.97}, "lowest_mixture_of_other_formulas": [{"formula": "Fe6Si2B", "space_group": "P-62m", "share_of_atoms": 0.326, "formation_energy_eV_per_atom": -0.267, "structure_is_by_analogy": true}, {"formula": "CaSi", "space_group": "Cmcm", "share_of_atoms": 0.29, "formation_energy_eV_per_atom": -0.609, "structure_is_from": "the Materials Project"}, {"formula": "FeSi", "space_group": "P2_13", "share_of_atoms": 0.232, "formation_energy_eV_per_atom": -0.276, "structure_is_from": "the Materials Project"}, {"formula": "CaB6", "space_group": "Pm-3m", "share_of_atoms": 0.152, "formation_energy_eV_per_atom": -0.477, "structure_is_from": "the Materials Project"}], "energy_above_that_mixture_meV_per_atom": 100}, "structure": {"cell": {"a": 3.973, "c": 5.231}, "sites": [["Ca", "1a", 0, 0, 0], ["Fe", "2e", 0, 0.5, 0.5], ["Si", "2h", 0.5, 0.5, 0.2397], ["B", "1b", 0, 0, 0.5]], "relaxed_in": "r²SCAN", "before_relaxation": {"source": "a calculated one from the Alexandria database", "space_group": "P4/mmm", "cell": {"a": 3.886, "c": 5.272}, "sites": [["Ca", "1a", 0, 0, 0], ["Fe", "2e", 0, 0.5, 0.5], ["Si", "2h", 0.5, 0.5, 0.2366], ["B", "1b", 0, 0, 0.5]]}}, "notes_on_the_results": {"notes": ["The formation energy is relative to fcc Ca, ferromagnetic bcc Fe, diamond Si and α-rhombohedral B."]}, "run_times": {"relaxation_and_ground_state": ["The learned potential PET-OMat, first guess at the structure, which DFT may not use (6 atoms): 10 s on 4 vCPUs (AMD EPYC).", "r²SCAN single point, 22 runs: from 6 s (6 atoms, 108 k-points, spin-polarised) to 24 s (12 atoms, 200 k-points, spin-polarised, light settings) on 4 vCPUs, summing to 5.3 min.", "r²SCAN single point, 5 runs (spin-polarised): from 9 s (24 atoms, 5×5×5 k-mesh, light settings) to 16 s (24 atoms, 128 k-points, light settings) on 16 vCPUs (AMD EPYC), summing to 59 s.", "r²SCAN relaxation, 6 runs (spin-polarised): from 9 s (6 atoms, 490 k-points, 6 steps) to 23 s (12 atoms, 256 k-points, 8 steps) on 16 vCPUs, summing to 93 s.", "r²SCAN relaxation (6 atoms, 490 k-points, 7 steps): 13 s on 4 vCPUs (Intel Xeon).", "r²SCAN single point with band energies (12 atoms, 588 k-points, bands at 149 k-points, spin-polarised): 30 s on 16 vCPUs (AMD EPYC).", "Together these used 71 vCPU-minutes."]}}